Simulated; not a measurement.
{"formula": "PtTe2S6", "space_group": "C2/m", "property": "band gap under pressure", "method": {"name": "r²SCAN+rVV10, from cells of slightly less and more volume with the shape and atoms relaxed, at 0 K", "program": "dft", "known_error": "In our tests of r²SCAN on nine mostly stiff crystals without moments, the gap's dE/d ln V was on average 1.0 eV from the measured one and its dE/dP 7 meV per GPa, though a soft crystal's error per GPa can be many times that."}, "notes": ["Its molecules, chains or layers are only weakly bound to one another, so the modulus, and any slope per GPa, is rough.", "The slopes leave out spin–orbit coupling, which can change them.", "The remaining notes are on the crystal's structure and ground state.", "Without spin–orbit coupling, a narrow gap in r²SCAN+rVV10 of a compound of Sb, Te, Hg or Tl can be too wide as well as too narrow."], "values": {"gap_slope_with_pressure_meV_per_GPa": -136, "gap_slope_with_log_volume_eV": 2.76, "least_direct_gap_slope_with_log_volume_eV": 3.14, "hydrostatic_bulk_modulus_GPa": 20.2}, "structure": {"cell": {"a": 11.668, "b": 3.614, "c": 11.026, "beta": 112.3}, "sites": [["Pt", "2a", 0, 0, 0], ["Te", "4i", 0.3637, 0, 0.6812], ["S", "4i", 0.0383, 0, 0.8042], ["S", "4i", 0.3032, 0, 0.365], ["S", "4i", 0.3586, 0, 0.9107]], "relaxed_in": "r²SCAN+rVV10", "starting_structure": "a calculated one from the Alexandria database"}, "ground_state": {"method": "r²SCAN+rVV10", "program": "dft", "energy_above_hull_meV_per_atom": 68, "band_gap_eV": 0.7, "band_gap_with_spin_orbit_eV": 0.68, "magnetic_order": "none"}, "notes_on_the_results": {"notes": ["With 2% less and more volume (steps of 0.02 in ln V), and the shape and atoms relaxed, the pressure changes by +0.45 and −0.36 GPa, which is a bulk modulus of 20.2 GPa. Each 1% of volume changes a by 0.73%, b by 0.05% and c by 0.31%, and the angles too.", "The r²SCAN+rVV10 gap changes by −55 meV when squeezed and by +55 meV when stretched, so dE/d ln V is 2.76 eV and dE/dP is −136.3 meV per GPa.", "The least direct gap changes by −63 meV when squeezed and by +63 meV when stretched, so its dE/d ln V is 3.14 eV and its dE/dP is −155.1 meV per GPa."]}, "run_times": {"this_property": ["r²SCAN+rVV10 relaxation in a fixed cell, 7 runs (9 atoms, 180 k-points): from 8 s (1 step) to 21 s (6 steps) on 16 vCPUs (AMD EPYC), summing to 1.8 min.", "r²SCAN+rVV10 single point with band energies, 3 runs (9 atoms, 135 k-points, bands at 68 k-points): 7 to 9 s each on 16 vCPUs (AMD EPYC), summing to 24 s.", "Together these used 35 vCPU-minutes."]}}